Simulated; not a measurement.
{"formula": "Ca2RhCu3", "space_group": "R-3m", "property": "orbital make-up of the electronic states", "method": {"name": "r²SCAN, with Löwdin's projections of the states", "program": "our DFT code", "known_error": "In our tests on 61 crystals, our DFT code and VASP agreed within 0.05 eV on a centre and 1 point on a share nine times in ten, but another choice of orbitals often changes a share by 10 to 60% of itself, and typically moves a centre by 0.1 eV, or by 0.3 for an early metal's d and 0.7 for a metal's p."}, "notes": ["Our DFT code projects the states on free atoms' orbitals, made orthogonal by Löwdin's method, and our own script averages over energy, so counts and shares are approximate.", "A shell's centre is the mean energy of the middle 80% of its filled states, over all its element's atoms, and its marks are the means around their 10% and 90% points. Its count includes its share of the bonds, so a formally empty shell has one too.", "Energies are from the Fermi level, and states are counted down to −12 eV. A shell may have gaps between its marks, so its centre is a mean and needn't be a level. Weight in a distant band can pull a mark far out, and the centre too.", "Densities of states are of both spins, and are converged to about 5%, except beside narrow peaks and in dips. Those at the Fermi level are averaged over about 0.1 eV, so beside a steep edge they take in its tail.", "The empty d shell of Ca is projected on for the shares, and not for the counts.", "The d shell of Ca is wide enough to take in part of the neighbours' states, so its weight at the Fermi level can be too high."], "caution": "Some of these results are doubtful; see the notes after them.", "values": {"filled_shells": {"Rh 4d": {"electrons_per_atom": 8.9, "centre_eV": -2.1, "lower_mark_eV": -3.8, "upper_mark_eV": -1.1}, "Cu 3d": {"electrons_per_atom": 9.8, "centre_eV": -3.1, "lower_mark_eV": -3.9, "upper_mark_eV": -2.0}}, "states_at_the_fermi_level_per_eV_per_atom": 0.32, "mean_states_per_eV_per_atom_in_ranges_from_the_fermi_level": {"−1.5 to 0 eV": 0.58, "−0.3 to 0 eV": 0.35, "0 to 0.3 eV": 0.35, "0 to 1.5 eV": 0.49}, "shares_at_the_fermi_level_percent": {"Ca 3d": 22, "Rh 4d": 15, "Cu 3d": 11, "the rest": 52}, "states_at_the_fermi_level_per_eV_per_atom_of_its_element": {"Ca 3d": 0.21, "Rh 4d": 0.29, "Cu 3d": 0.068}}, "structure": {"cell": {"a": 5.119, "c": 13.334}, "sites": [["Ca", "6c", 0, 0, 0.3741], ["Rh", "3a", 0, 0, 0], ["Cu", "9d", 0.5, 0, 0.5]], "relaxed_in": "r²SCAN", "starting_structure": "a calculated one from the Alexandria database"}, "ground_state": {"method": "r²SCAN", "program": "our DFT code", "energy_above_hull_meV_per_atom": 0, "magnetic_order": "none"}, "notes_on_the_results": {"notes": ["Within 1.5 eV of the Fermi level the density of states, per eV and atom and averaged over about 0.1 eV, is highest (2.01) at the lower end of that range. Within 1.5 eV of the Fermi level it is lowest (0.24) at −0.95 eV.", "The rest of the states lies in shells that aren't named, such as most elements' outer s, or in no orbital, as between the atoms. At the Fermi level it is so large that the named shells are a poor description. Most metals' empty p shells aren't projected on, so their neighbours' counts and shares take in part of that weight."]}, "run_times": {"this_property": ["Our DFT code, r²SCAN single point with density of states, 2 runs (6 atoms, 9×9×9 k-mesh, 16×16×16 k-mesh for the density of states): 16 to 18 s each on 16 vCPUs (AMD EPYC).", "Of these, the runs added for the analysis of the shells (methods run: r²SCAN) used 4.8 vCPU-minutes.", "Of these, the runs added for the analysis of the Fermi level (methods run: r²SCAN) used 4.3 vCPU-minutes.", "A calculation may also rest on runs that weren't added for it."]}}